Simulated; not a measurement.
{"formula": "Y5AsP4", "space_group": "Immm", "property": "electric field gradients and quadrupole couplings", "method": {"name": "r²SCAN", "program": "dft", "known_error": "In our tests on 74 crystals, 83 quadrupole couplings of various elements lay typically 10% from the measured ones, and within 25% four times in five, though small ones can be far off."}, "notes": ["The gradients are for atoms at rest. Vzz is the tensor's principal value of largest size. A coupling is the size of eQVzz/h, for the isotope's tabulated quadrupole moment Q (Stone, IAEA, INDC(NDS)-0833, 2021). A site's number counts its element's sites in the structure's order."], "caution": "Some of these results are doubtful; see the notes after them.", "values": {"sites": {"Y1": {"Vzz_1e21_V_per_m2": -0.67, "asymmetry": 0.06}, "Y2": {"Vzz_1e21_V_per_m2": 0.38, "asymmetry": 0.14}, "Y3": {"Vzz_1e21_V_per_m2": -0.01}, "As": {"Vzz_1e21_V_per_m2": -0.85, "asymmetry": 0.37, "Vzz_axis": "along b (towards a neighbouring Y)", "isotope": "75As", "quadrupole_coupling_size_MHz": 6.37, "highest_NQR_line_MHz": 3.26}, "P1": {"Vzz_1e21_V_per_m2": 0.03}, "P2": {"Vzz_1e21_V_per_m2": 0.17, "asymmetry": 0.55}}}, "structure": {"cell": {"a": 4.037, "b": 5.712, "c": 20.196}, "sites": [["Y", "2a", 0, 0, 0], ["Y", "4i", 0, 0, 0.1996], ["Y", "4i", 0, 0, 0.3974], ["As", "2d", 0.5, 0, 0.5], ["P", "4j", 0.5, 0, 0.1003], ["P", "4j", 0.5, 0, 0.2991]], "relaxed_in": "r²SCAN", "starting_structure": "a calculated one from the Alexandria database"}, "ground_state": {"method": "r²SCAN", "program": "dft", "energy_above_hull_meV_per_atom": 3, "magnetic_order": "none"}, "notes_on_the_results": {"notes": ["By Löwdin's projections, As's p orbital along the axis of Vzz holds 1.36 electrons, and the two across it 1.36 each on average. These counts move charge from anions to cations, so they compare only between sites with like neighbours, and to about 0.03 electron. In our tests an imbalance of under 0.2 electron followed the gradient poorly.", "At Y1, Y2, Y3, P1 and P2, a coarser mesh of k-points may change the gradient by up to a quarter, or by 0.04 × 10²¹ V/m² where it is small.", "At Y3 the asymmetry comes out as 0.15. Only Vzz is given as a value, and it shows only that the gradient is near zero, since in a metal so small a one may be mostly the k-mesh's noise.", "At P1 the asymmetry comes out as 0.35. Only Vzz is given as a value, and it shows only that the gradient is near zero, since in a metal so small a one may be mostly the k-mesh's noise."]}, "run_times": {"this_property": ["r²SCAN single point with electric field gradients, 2 runs (10 atoms): 12 s (972 k-points) and 19 s (1,600 k-points) on 16 vCPUs (AMD EPYC).", "r²SCAN single point (10 atoms, 392 k-points): 24 s on 4 vCPUs (AMD EPYC).", "Together these used 9.9 vCPU-minutes."]}}